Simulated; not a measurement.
{"formula": "LiNO3·3H2O", "space_group": "Cmcm", "property": "spin–orbit splittings at the band edges", "method": {"name": "r²SCAN with spin–orbit coupling", "program": "dft", "known_error": "In our tests on 11 semiconductors with no atom heavier than tellurium, r²SCAN's split-off energies were typically 5% under the measured ones (in Carrier and Wei, arXiv:cond-mat/0403409), while its gaps are usually too narrow, and its spin splittings have had only one test against measurement (Sakano et al., arXiv:1205.3005)."}, "notes": ["The bands, and so the gap, were made self-consistent with spin–orbit coupling, with no atom moved.", "The crystal has an inversion, which with time reversal keeps every level twofold, so no band's spins are split.", "Coordinates of k are in the reciprocal axes of the conventional cell.", "The remaining notes are on the crystal's structure and ground state.", "The gap in r²SCAN+rVV10 is typically 20 to 30% too narrow, by our tests."], "structure": {"cell": {"a": 6.492, "b": 12.566, "c": 5.933}, "sites": [["Li", "4a", 0, 0, 0], ["N", "4c", 0, 0.2161, 0.25], ["H", "8f", 0, 0.3056, 0.6195], ["H", "8g", 0.186, 0.5408, 0.25], ["H", "8g", 0.2041, 0.4171, 0.25], ["O", "4c", 0, 0.3168, 0.25], ["O", "4c", 0, 0.6476, 0.25], ["O", "8f", 0, 0.1684, 0.066], ["O", "8g", 0.2152, 0.982, 0.25]], "relaxed_in": "r²SCAN+rVV10", "starting_structure": "a measured one from the Crystallography Open Database"}, "values": {"r²SCAN_gap_without_the_coupling_eV": 3.95, "r²SCAN_gap_with_the_coupling_eV": 3.95, "valence_top_at": "Γ", "conduction_bottom_at": "zone-boundary point k = (0, 1, 0)", "valence_spin_splitting_meV": 0, "valence_spin_splitting_coefficient_α_eV_Å": 0, "conduction_spin_splitting_meV": 0, "conduction_spin_splitting_coefficient_α_eV_Å": 0}, "ground_state": {"method": "r²SCAN+rVV10", "program": "dft", "energy_above_hull_meV_per_atom": 1, "magnetic_order": "none"}, "notes_on_the_results": {"notes": ["Without the coupling, neither edge is a threefold level that lies clear of the other bands, so no split-off energy is given.", "The remaining notes are on the crystal's structure and ground state.", "Its volume ends 7% smaller than in the measured structure from which it began. The calculation leaves out thermal and zero-point expansion."]}, "run_times": {"this_property": ["r²SCAN single point (28 atoms, 48 k-points): 12 s on 4 vCPUs (AMD EPYC).", "r²SCAN single point (28 atoms, 160 k-points): 7 s on 16 vCPUs (AMD EPYC).", "r²SCAN single point with band energies (28 atoms, 48 k-points, bands at 63 k-points): 6 s on 16 vCPUs (AMD EPYC).", "r²SCAN single point with band energies (28 atoms, 48 k-points, bands at 8 k-points): 12 s on 4 vCPUs (AMD EPYC).", "r²SCAN+SOC single point with band energies (28 atoms, 48 k-points, with a search for the band edges over many further k-points): 9 s on 16 vCPUs (AMD EPYC).", "Together these used 7.5 vCPU-minutes."]}}